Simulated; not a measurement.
{"formula": "BiIrBr6", "space_group": "C2", "property": "spin–orbit splittings at the band edges", "method": {"name": "r²SCAN with spin–orbit coupling", "program": "dft", "known_error": "In our tests on 11 semiconductors with no atom heavier than tellurium, r²SCAN's split-off energies were typically 5% under the measured ones (in Carrier and Wei, arXiv:cond-mat/0403409), while its gaps are usually too narrow, and its spin splittings have had only one test against measurement (Sakano et al., arXiv:1205.3005)."}, "notes": ["The bands, and so the gap, were made self-consistent with spin–orbit coupling, with no atom moved.", "Coordinates of k are in the reciprocal axes of the conventional cell.", "The remaining notes are on the crystal's structure and ground state.", "Without spin–orbit coupling, the gap in r²SCAN+rVV10 of a compound of Pb, Bi or Po can be far wider than the real one, as it is in PbTe and Bi₂Te₃.", "With spin–orbit coupling a gap in r²SCAN+rVV10 is usually too narrow, so it needn't be nearer the real one than the gap without."], "values": {"r²SCAN_gap_without_the_coupling_eV": 1.72, "r²SCAN_gap_with_the_coupling_eV": 1.41, "valence_top_at": "near k = (0.56, 0, −0.01)", "conduction_bottom_at": "near k = (0.42, 0, −0.46)", "valence_spin_splitting_meV": 370, "conduction_spin_splitting_meV": 140}, "structure": {"cell": {"a": 6.816, "b": 11.82, "c": 6.546, "beta": 109.99}, "sites": [["Bi", "2a", 0, 0, 0], ["Ir", "2a", 0, 0.3323, 0], ["Br", "4c", 0.2204, 0.3286, 0.7634], ["Br", "4c", 0.2301, 0.1874, 0.2487], ["Br", "4c", 0.2221, 0.4811, 0.2448]], "relaxed_in": "r²SCAN+rVV10", "starting_structure": "a calculated one from the Open Quantum Materials Database"}, "ground_state": {"method": "r²SCAN+rVV10", "program": "dft", "energy_above_hull_meV_per_atom": 34, "magnetic_order": "none"}, "notes_on_the_results": {"notes": ["Without the coupling, neither edge is a threefold level that lies clear of the other bands, so no split-off energy is given.", "Spins at the valence edge: the band's two branches lie 375 meV apart, with their spins roughly along [2 0 3]. The edge is a valley away from the k-points at which time reversal makes them meet, so it has no linear coefficient. Of such points the band comes nearest to the edge at the zone-boundary point k = (0, 0, 0.5), 107 meV lower, near which its branches part by 2αk, with α of 0.87 eV Å along [0 1 0], 0.75 roughly along [1 0 0], and next to nothing at right angles to both.", "Spins at the conduction edge: the band's two branches lie 141 meV apart, with their spins along [2 0 1]. The edge is a valley away from the k-points at which time reversal makes them meet, so it has no linear coefficient. Of such points the band comes nearest to the edge at the zone-boundary point k = (0, 1, 0.5), 36 meV higher, near which its branches part by 2αk, with α of 0.14 eV Å along [0 1 0], 0.12 roughly along [2 0 −1], and 0.05 at right angles to both."]}, "run_times": {"this_property": ["r²SCAN single point, 2 runs (8 atoms): 10 s (36 k-points) and 22 s (180 k-points) on 4 vCPUs (Intel Xeon).", "r²SCAN single point with band energies, 2 runs (8 atoms, 36 k-points): 26 s (bands at 65 k-points) and 36 s (bands at 99 k-points) on 4 vCPUs (Intel Xeon).", "r²SCAN+SOC single point with band energies (8 atoms, 36 k-points, with a search for the band edges over many further k-points): 24 s on 16 vCPUs (Intel Xeon).", "Together these used 13 vCPU-minutes."]}}